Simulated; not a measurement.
{"formula": "TaVMo3", "space_group": "Cmcm", "property": "relaxed structure and formation energy", "method": {"name": "r²SCAN", "program": "dft", "known_error": "On alloys and other crystals with few anions or none in our tests, it missed measured formation enthalpies by 0.05 eV per atom and volumes by 1.5% on average. Its competing phases and elements may have used any of our builds. Put on one zero, their energies agreed within 0.13 meV per atom in nine of ten, but about one magnetic run in fifty ended in another state."}, "notes": ["A learned potential took the relaxation's first steps, and DFT finished it. No distortion of lower symmetry was looked for, except any that an order of spins or orbitals brings, so the crystal may be unstable against one.", "The values with spin–orbit coupling rest on a further run, with no atom moved. All the others leave it out.", "The hull is built from a list of measured and predicted phases of these elements, in the same method. Most of those were relaxed by a learned potential and then loosely by DFT, which in a few left the potential's cell as it was.", "In our tests the cohesive energies of 22 transition metals missed by 0.4 eV per atom on average, and a compound carries its elements' errors in proportion.", "The states at the Fermi level are averaged over about 0.1 eV.", "A label such as Mo1 counts that element's sites, in the structure's order.", "The formation energy is relative to bcc Ta, bcc V and bcc Mo.", "Our list of phases has no other structure of this formula, so none was compared."], "values": {"formation_energy_eV_per_atom": -0.118, "energy_above_hull_meV_per_atom": 50, "cohesive_energy_eV_per_atom": 6.02, "band_gap_eV": 0.0, "states_at_fermi_level_per_eV_per_atom": 0.53, "unenhanced_sommerfeld_coefficient_mJ_per_K2_per_mol_of_atoms": 1.25, "density_g_per_cm3": 11.11, "volume_Å3_per_atom": 15.53, "magnetic_order": "none", "formation_energy_with_spin_orbit_eV_per_atom": -0.12, "band_gap_with_spin_orbit_eV": 0.0, "states_at_fermi_level_with_spin_orbit_per_eV_per_atom": 0.53, "dimensions_of_bonding": 3, "is_polar": false, "nearest_neighbours_Å": {"V–Mo": 2.67, "Mo–Mo": 2.71, "Ta–Mo": 2.72}, "neighbours": {"Ta": "11 Mo (6 at 2.72 to 2.78 and 5 at 3.15 to 3.23 Å), 2 Ta at 2.79 Å and 1 V at 3.07 Å", "V": "9 Mo (8 at 2.67 to 2.70 and 1 at 3.11 Å), 1 Ta at 3.07 Å and 4 V at 3.15 Å", "Mo1": "7 Mo (6 at 2.71 to 2.79 and 1 at 3.26 Å), 6 Ta (2 at 2.78 and 4 at 3.15 Å) and 1 V at 3.11 Å", "Mo2": "4 V (2 at 2.67 and 2 at 2.70 Å), 2 Ta at 2.72 Å and 8 Mo at 2.74 to 3.26 Å", "Mo3": "4 V (2 at 2.69 and 2 at 2.70 Å), 7 Mo (2 at 2.71, 1 at 3.03 and 4 at 3.15 Å) and 3 Ta (2 at 2.72 and 1 at 3.23 Å)"}, "lowest_mixture_of_other_formulas": [{"formula": "Ta2Mo3", "space_group": "I4/mmm", "share_of_atoms": 0.5, "formation_energy_eV_per_atom": -0.199, "structure_is_from": "Alexandria"}, {"formula": "V2Mo3", "space_group": "R-3m", "share_of_atoms": 0.5, "formation_energy_eV_per_atom": -0.137, "structure_is_from": "Alexandria"}], "energy_above_that_mixture_meV_per_atom": 50}, "structure": {"cell": {"a": 4.431, "b": 15.701, "c": 4.466}, "sites": [["Ta", "4c", 0, 0.0532, 0.25], ["V", "4c", 0, 0.2487, 0.25], ["Mo", "4c", 0, 0.4466, 0.25], ["Mo", "4c", 0, 0.6542, 0.25], ["Mo", "4c", 0, 0.8474, 0.25]], "relaxed_in": "r²SCAN", "before_relaxation": {"source": "a calculated one from the Alexandria database", "space_group": "Cmcm", "cell": {"a": 4.464, "b": 15.783, "c": 4.48}, "sites": [["Ta", "4c", 0, 0.0532, 0.25], ["V", "4c", 0, 0.2489, 0.25], ["Mo", "4c", 0, 0.4466, 0.25], ["Mo", "4c", 0, 0.6542, 0.25], ["Mo", "4c", 0, 0.8473, 0.25]]}}, "notes_on_the_results": {"notes": ["No lower state came from starting with parallel or opposed spins."]}, "run_times": {"relaxation_and_ground_state": ["The learned potential PET-OMat, first guess at the structure, which DFT may not use (10 atoms): 10 s on 4 vCPUs (AMD EPYC).", "r²SCAN single point, 9 runs (10 atoms): from 11 s (216 k-points, light settings) to 31 s (216 k-points, spin-polarised, light settings) on 4 vCPUs (AMD EPYC), summing to 2.9 min.", "r²SCAN single point, 4 runs (20 atoms, spin-polarised, light settings): from 14 s (120 k-points) to 24 s (144 k-points) on 16 vCPUs (AMD EPYC), summing to 81 s.", "r²SCAN relaxation, 2 runs (10 atoms, 5 steps): 11 s (280 k-points) and 16 s (576 k-points) on 16 vCPUs (AMD EPYC).", "r²SCAN single point with band energies (10 atoms, 280 k-points, bands at 262 k-points): 12 s on 16 vCPUs (AMD EPYC).", "r²SCAN single point with density of states (10 atoms, 189 k-points, 1,512-point k-mesh for the density of states): 14 s on 16 vCPUs (AMD EPYC).", "r²SCAN+SOC single point with density of states (10 atoms, 189 k-points, 1,512-point k-mesh for the density of states): 36 s on 16 vCPUs (AMD EPYC).", "Together these used 58 vCPU-minutes."]}}